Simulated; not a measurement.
{"material": "amorphous SiO₂/largely crystalline HfO₂ with an oxide layer of 75% V and 25% Nb", "family": "dipole layers between amorphous silica and largely crystalline hafnia", "design": {"dopant": "V", "codopant": "Nb", "share": 25}, "added_cations_1e14_per_cm2": {"Nb": 1.81, "V": 5.44}, "method": "Learned potentials made this structure. NEP89 quenched the two films, and PET-MAD relaxed them, and then, with every mass set to 25 u, melted the middle of the stack at 5000 K, held it at 3200 K for 4.5 ps, cooled it to 1400 K in 9 ps and then to 100 K, and relaxed it. r²SCAN at 500 eV (PAW, Γ point, dipole correction) then relaxed it for up to 12 steps, towards 0.12 eV/Å. Atoms tagged 0 stayed where the potentials put them, and those tagged 2 moved as one body. The undoped stacks' and crystalline oxides' values were calculated beforehand in the DFT code, with the same PAW files. A threshold shift is the vacuum step of a blank, which is the same stack with a layer of HfO₂, less this stack's.", "check_against_measurements": "This method missed its check: for six elements, differences between mean shifts were 0.32 V off, where 0.25 was allowed and predicting no change gives 0.44. That supports a large change's direction, and not its size. The other quantities are unchecked. No measured shift was compared for Nb. No measured shift was compared for V.", "limits": "There is no silicon channel, gate metal or fixed charge, and the layer was put at the interface by hand. The potentials have no explicit long-range electrostatics. PET-MAD's energies favour large dipoles more than r²SCAN's do, so it probably exaggerates differences between layers. The slab's free faces can set its gap. The melt's height is fixed by an assumed volume for each oxide, which the added thickness mostly repeats.", "note": "This is one small glass. Its step scatters from glass to glass by 0.6 to 1.2 V, depending on the layer, so only the mean of many is a prediction. A state's shares are as the DFT code divides it among the atoms, and another division would give other shares.", "zero_of_the_shifts": "The blank only adds HfO₂ to HfO₂, which should shift nothing, yet its vacuum step lies 0.26 ± 0.05 V from that of the stack with no layer, for an unknown cause. So the zero of these shifts is unsure by about that much, and those from the blank were mostly more negative than the measured ones.", "threshold_shift_of_all_cells_V": {"mean": -0.271, "standard_error": 0.072, "cells": 125, "mean_from_the_stack_with_no_layer": -0.012}, "r2SCAN": {"vacuum_step_hafnia_less_silica_eV": -1.909, "slab_gap_eV": 2.304, "highest_filled_state_shares": {"O": 0.95, "Si": 0.0, "Hf": 0.04, "Nb": 0.0, "V": 0.01}, "lowest_empty_state_shares": {"O": 0.23, "Si": 0.0, "Hf": 0.01, "Nb": 0.02, "V": 0.75}, "threshold_shift_V": 0.317, "largest_force_left_eV_per_angstrom": 0.28, "dopants": {"Nb": {"effective_coordination_number": 5.24, "oxygen_bond_angstrom": 1.973, "share_of_its_oxygens_on_Si": 0.1, "share_of_its_oxygens_on_Hf": 0.4}, "V": {"effective_coordination_number": 3.79, "oxygen_bond_angstrom": 1.721, "share_of_its_oxygens_on_Si": 0.05, "share_of_its_oxygens_on_Hf": 0.43}}, "Si_O_Si_bridges": 47, "oxygens_on_one_Si": 2, "O_O_bonds": 0}, "structure_from_the_learned_potentials": {"cell_angstrom": [10.5, 10.5, 30.0], "elements": "O O O Si O Si O Si O O O Si Si O Si O Si O O Si O O O Si Si O O O Si Si O Si O Si O Si O Si O Si O O Si O Si O O O O Si O O O O O O O O O O Si O Si O Si O O O O O Si O O O O O Hf O Hf Hf Hf Hf O O O O Hf O O Hf O O Hf O O Hf O O Hf O O O Hf O O O O Hf O Hf Hf O O O Hf O Hf O Hf O Hf O O Hf O O O O O O O O O O Hf Hf O Hf O Hf O O Hf O O O O O O O O O Nb V O V V O Nb O O O V O O V O O V O O O", "tags": "0001011001011100000101101101110001101010100110110100101011000011010100011111211122112121222222122211211121212212221112121112222121121121221221121111111111111111111111111111", "positions_angstrom": [[5.747, 2.725, 7.679], [1.735, 3.892, 5.71], [0.318, 4.396, 7.857], [6.314, 3.017, 9.131], [6.294, 5.914, 7.539], [4.778, 3.655, 11.523], [1.616, 3.819, 9.977], [0.259, 4.372, 6.229], [9.318, 0.576, 5.448], [7.046, 6.199, 13.102], [5.131, 6.697, 5.443], [9.823, 8.676, 11.38], [0.674, 4.972, 9.331], [9.28, 4.813, 13.144], [8.843, 1.992, 6.109], [10.344, 5.91, 5.826], [7.461, 5.685, 8.641], [9.013, 8.357, 6.088], [1.593, 8.544, 7.812], [6.64, 9.098, 10.997], [6.5, 4.325, 5.488], [5.826, 9.118, 9.582], [10.152, 10.146, 12.135], [5.953, 2.95, 6.09], [1.631, 7.98, 9.325], [5.852, 7.903, 11.768], [3.918, 0.04, 8.675], [9.953, 5.243, 10.43], [10.2, 5.588, 12.048], [4.312, 8.983, 9.001], [9.634, 3.344, 5.619], [9.035, 6.769, 6.29], [1.346, 0.962, 8.481], [1.689, 3.504, 11.571], [5.879, 2.624, 12.191], [6.416, 5.857, 5.91], [0.393, 8.606, 10.16], [2.049, 9.017, 6.33], [6.906, 1.755, 9.938], [10.226, 0.905, 8.512], [7.04, 6.239, 10.17], [4.352, 7.884, 7.782], [3.193, 3.701, 6.438], [1.491, 6.372, 9.236], [6.276, 6.338, 11.65], [0.735, 9.336, 5.472], [3.089, 8.412, 9.946], [5.099, 5.23, 11.818], [9.304, 1.963, 7.678], [6.935, 1.542, 11.556], [8.743, 6.346, 7.863], [9.842, 10.011, 7.785], [1.174, 4.881, 12.305], [4.4, 3.028, 5.525], [8.256, 8.783, 10.894], [3.531, 5.275, 6.919], [5.006, 3.548, 9.924], [3.257, 3.263, 11.953], [7.236, 1.981, 5.774], [2.794, 10.474, 6.437], [9.833, 9.723, 6.185], [7.792, 6.409, 5.335], [9.928, 1.199, 11.569], [5.446, 6.483, 15.623], [3.943, 6.858, 6.545], [9.726, 1.008, 10.0], [7.516, 4.09, 8.958], [10.048, 7.244, 12.191], [2.828, 7.73, 5.732], [3.059, 2.506, 7.56], [2.815, 0.906, 7.79], [6.475, 0.0, 11.801], [2.206, 0.201, 20.757], [1.738, 0.62, 14.113], [2.221, 5.444, 20.597], [8.858, 9.516, 17.319], [0.519, 5.564, 24.235], [0.699, 5.172, 18.411], [9.257, 3.963, 18.987], [0.499, 1.349, 20.611], [2.27, 8.228, 23.13], [7.518, 5.565, 24.235], [2.783, 6.331, 16.511], [0.325, 4.793, 15.611], [7.519, 6.817, 22.651], [4.424, 10.071, 19.58], [9.268, 8.228, 23.133], [5.844, 2.433, 20.896], [7.516, 4.093, 22.847], [5.765, 2.977, 23.137], [0.517, 9.343, 22.847], [9.266, 4.417, 24.662], [7.519, 0.312, 24.241], [7.516, 1.566, 22.659], [7.242, 10.241, 19.76], [0.518, 0.312, 24.241], [5.773, 9.665, 24.662], [2.268, 4.415, 24.664], [2.366, 3.91, 19.214], [2.248, 2.729, 20.98], [7.521, 9.346, 22.843], [5.725, 7.881, 20.924], [7.427, 6.573, 20.418], [0.214, 7.242, 16.576], [5.763, 1.609, 24.613], [7.775, 2.384, 18.846], [2.266, 6.857, 24.602], [0.563, 6.623, 20.532], [5.768, 6.86, 24.604], [4.017, 5.564, 24.233], [5.669, 3.914, 19.226], [4.014, 4.091, 22.844], [9.266, 9.664, 24.665], [9.27, 1.607, 24.613], [2.185, 9.274, 19.271], [9.219, 7.939, 21.041], [5.961, 9.304, 18.522], [2.265, 1.605, 24.615], [9.216, 9.232, 19.421], [5.765, 4.419, 24.659], [3.946, 1.26, 20.585], [5.694, 5.34, 20.73], [3.998, 2.57, 19.148], [2.266, 2.974, 23.139], [0.518, 6.816, 22.649], [4.018, 6.817, 22.649], [2.27, 9.662, 24.66], [2.563, 0.2, 17.718], [9.27, 6.858, 24.607], [9.362, 0.195, 20.912], [5.516, 7.092, 18.331], [0.518, 1.564, 22.657], [4.019, 5.051, 18.859], [2.346, 8.008, 21.016], [9.266, 2.977, 23.138], [4.067, 6.652, 20.376], [4.015, 1.566, 22.657], [5.771, 8.228, 23.13], [7.472, 4.953, 19.006], [4.02, 0.312, 24.24], [4.022, 9.344, 22.846], [9.299, 2.8, 20.911], [7.706, 1.42, 20.618], [0.518, 4.092, 22.847], [6.365, 0.529, 17.421], [0.538, 2.602, 19.004], [10.06, 2.319, 14.27], [7.924, 0.605, 15.416], [10.0, 9.59, 14.751], [8.087, 5.688, 15.517], [9.424, 5.481, 20.396], [0.469, 8.099, 19.174], [9.154, 3.912, 14.898], [1.056, 5.912, 16.721], [5.919, 3.329, 17.223], [6.942, 6.644, 14.819], [0.265, 0.734, 14.64], [8.999, 3.364, 16.954], [7.236, 2.153, 16.844], [7.42, 8.321, 15.08], [0.691, 2.208, 11.834], [7.507, 3.053, 15.03], [8.528, 9.59, 15.686], [2.212, 2.823, 17.284], [4.603, 8.794, 16.767], [4.338, 7.198, 17.086], [7.684, 7.941, 18.962], [0.419, 0.096, 18.938], [1.39, 1.408, 17.633], [8.47, 1.74, 12.088], [0.306, 1.045, 16.367], [3.227, 7.648, 18.684]]}, "structure_after_r2SCAN": {"cell_angstrom": [10.5, 10.5, 30.0], "elements": "O O O Si O Si O Si O O O Si Si O Si O Si O O Si O O O Si Si O O O Si Si O Si O Si O Si O Si O Si O O Si O Si O O O O Si O O O O O O O O O O Si O Si O Si O O O O O Si O O O O O Hf O Hf Hf Hf Hf O O O O Hf O O Hf O O Hf O O Hf O O Hf O O O Hf O O O O Hf O Hf Hf O O O Hf O Hf O Hf O Hf O O Hf O O O O O O O O O O Hf Hf O Hf O Hf O O Hf O O O O O O O O O Nb V O V V O Nb O O O V O O V O O V O O O", "tags": "0001011001011100000101101101110001101010100110110100101011000011010100011111211122112121222222122211211121212212221112121112222121121121221221121111111111111111111111111111", "positions_angstrom": [[5.747, 2.725, 7.679], [1.735, 3.892, 5.71], [0.318, 4.396, 7.857], [6.325, 3.012, 9.12], [6.294, 5.914, 7.539], [4.855, 3.661, 11.523], [1.843, 3.905, 9.868], [0.259, 4.372, 6.229], [9.318, 0.576, 5.448], [7.34, 5.924, 12.91], [5.131, 6.697, 5.443], [9.839, 8.586, 11.356], [0.778, 4.971, 9.279], [9.503, 4.438, 12.935], [8.843, 1.992, 6.109], [10.344, 5.91, 5.826], [7.461, 5.685, 8.641], [9.013, 8.357, 6.088], [1.593, 8.544, 7.812], [6.676, 9.063, 11.038], [6.5, 4.325, 5.488], [5.803, 9.064, 9.661], [10.168, 10.078, 12.171], [5.953, 2.95, 6.09], [1.659, 7.984, 9.316], [6.007, 7.846, 11.892], [3.918, 0.04, 8.675], [10.036, 5.149, 10.352], [10.299, 5.473, 11.953], [4.316, 8.982, 9.006], [9.634, 3.344, 5.619], [9.035, 6.769, 6.29], [1.346, 0.962, 8.481], [1.835, 3.533, 11.446], [5.953, 2.623, 12.166], [6.416, 5.857, 5.91], [0.424, 8.58, 10.171], [2.049, 9.017, 6.33], [6.882, 1.712, 9.886], [10.226, 0.905, 8.512], [7.065, 6.261, 10.138], [4.352, 7.884, 7.782], [3.193, 3.701, 6.438], [1.534, 6.391, 9.187], [6.374, 6.285, 11.631], [0.735, 9.336, 5.472], [3.099, 8.418, 9.956], [5.157, 5.235, 11.84], [9.304, 1.963, 7.678], [6.978, 1.528, 11.502], [8.743, 6.346, 7.863], [9.842, 10.011, 7.785], [1.334, 4.925, 12.183], [4.4, 3.028, 5.525], [8.29, 8.754, 10.883], [3.531, 5.275, 6.919], [5.046, 3.58, 9.923], [3.352, 3.242, 11.948], [7.236, 1.981, 5.774], [2.794, 10.474, 6.437], [9.833, 9.723, 6.185], [7.792, 6.409, 5.335], [10.014, 1.251, 11.63], [5.818, 5.755, 15.405], [3.943, 6.858, 6.545], [9.797, 0.904, 10.045], [7.516, 4.09, 8.958], [10.031, 7.117, 12.127], [2.828, 7.73, 5.732], [3.059, 2.506, 7.56], [2.815, 0.906, 7.79], [6.547, -0.012, 11.804], [2.675, -0.449, 20.314], [2.065, -0.048, 13.487], [2.692, 4.79, 20.11], [9.464, 8.935, 16.99], [1.016, 4.897, 23.773], [1.148, 4.499, 17.903], [9.749, 3.296, 18.518], [0.981, 0.724, 20.145], [2.767, 7.562, 22.668], [8.015, 4.898, 23.773], [3.133, 5.728, 16.012], [0.748, 4.085, 15.12], [8.016, 6.15, 22.189], [4.858, 9.391, 19.118], [9.765, 7.561, 22.671], [6.335, 1.765, 20.398], [8.013, 3.426, 22.385], [6.262, 2.31, 22.675], [1.014, 8.676, 22.385], [9.764, 3.75, 24.2], [8.016, -0.355, 23.779], [8.013, 0.899, 22.197], [7.689, 9.548, 19.364], [1.015, -0.356, 23.779], [6.27, 8.998, 24.2], [2.765, 3.748, 24.203], [2.817, 3.261, 18.729], [2.721, 2.072, 20.514], [8.018, 8.679, 22.382], [6.232, 7.244, 20.483], [7.909, 5.883, 19.969], [0.477, 6.506, 16.131], [6.26, 0.942, 24.152], [8.442, 1.577, 18.337], [2.763, 6.19, 24.141], [1.055, 5.982, 20.08], [6.265, 6.193, 24.143], [4.514, 4.898, 23.771], [6.075, 3.278, 18.779], [4.512, 3.424, 22.383], [9.763, 8.996, 24.203], [9.766, 0.94, 24.152], [2.631, 8.665, 18.802], [9.694, 7.25, 20.596], [6.431, 8.591, 18.13], [2.762, 0.938, 24.154], [9.683, 8.569, 19.022], [6.262, 3.752, 24.197], [4.412, 0.6, 20.128], [6.135, 4.698, 20.27], [4.437, 1.919, 18.698], [2.763, 2.307, 22.678], [1.015, 6.149, 22.188], [4.515, 6.15, 22.188], [2.767, 8.996, 24.198], [3.018, -0.448, 17.225], [9.767, 6.191, 24.145], [9.855, -0.456, 20.462], [5.846, 6.515, 18.034], [1.015, 0.898, 22.196], [4.467, 4.411, 18.332], [2.833, 7.361, 20.554], [9.763, 2.31, 22.677], [4.544, 6.039, 19.898], [4.512, 0.899, 22.196], [6.268, 7.562, 22.669], [7.927, 4.218, 18.588], [4.517, -0.355, 23.778], [4.52, 8.678, 22.385], [9.775, 2.147, 20.463], [8.193, 0.749, 20.156], [1.015, 3.424, 22.386], [6.874, -0.242, 16.944], [1.006, 1.976, 18.532], [10.351, 1.646, 13.668], [8.587, -0.099, 15.003], [10.579, 8.78, 14.425], [8.409, 4.947, 15.257], [9.92, 4.822, 19.907], [0.927, 7.474, 18.739], [9.485, 3.248, 14.5], [1.419, 5.233, 16.217], [6.414, 2.563, 16.87], [7.317, 6.03, 14.669], [0.604, -0.001, 14.052], [9.471, 2.723, 16.455], [7.714, 1.401, 16.427], [7.843, 7.656, 15.085], [0.83, 2.255, 11.564], [7.862, 2.318, 14.647], [9.113, 8.878, 15.373], [2.662, 2.176, 16.814], [4.937, 8.102, 16.336], [4.628, 6.548, 16.719], [8.163, 7.246, 18.508], [0.914, -0.509, 18.47], [1.826, 0.754, 17.115], [8.504, 1.802, 11.975], [0.798, 0.452, 15.79], [3.526, 6.939, 18.227]]}, "run_times": ["melt and quench of 2 cells with the learned potential PET-MAD, 64 runs (172 atoms): 3,737 to 7,446 s each on 4 vCPUs (AMD EPYC, Intel Xeon).", "r²SCAN relaxation, 128 runs (172 atoms): 113 to 1,363 s each on 16 vCPUs (AMD EPYC, Intel Xeon).", "HSE06 single point, 4 runs (172 atoms): 660 to 1,230 s each on 16 vCPUs (AMD EPYC, Intel Xeon)."]}